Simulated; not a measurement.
{"formula": "Nb3I7Cl", "space_group": "P3m1", "property": "band gap", "method": {"name": "HSE06, without phonons or spin–orbit coupling", "program": "dft", "known_error": "We have no test on such magnets, and in our tests on 44 magnetic insulators of 3d metals HSE06 missed the measured gap by 0.7 eV on average."}, "notes": ["Whether the gap is direct is judged in the zone of the magnetic cell, which is twice as large as the crystal's primitive cell and folds its bands.", "Spin–orbit coupling, which is left out, may narrow this gap.", "In our tests on 207 iodides, it took 0.2 eV off the gap in the median, and up to 0.5.", "An atomic sphere holds only a third to three quarters of a 4d or 5d ion's spin.", "The remaining notes are on the crystal's structure and ground state.", "r²SCAN+rVV10 can choose the wrong magnetic order, or give one to a crystal that really has none."], "structure": {"cell": {"a": 7.554, "c": 6.912}, "sites": [["Nb", "3d", 0.2043, 0.7957, 0], ["I", "1a", 0, 0, 0.2087], ["I", "3d", 0.5002, 0.4998, 0.2762], ["I", "3d", 0.8306, 0.1694, 0.7719], ["Cl", "1b", "1/3", "2/3", 0.7419]], "relaxed_in": "r²SCAN+rVV10", "starting_structure": "a calculated one from the Alexandria database"}, "values": {"band_gap_eV": 0.99, "gap_type": "indirect", "least_direct_gap_eV": 1.12, "band_gap_with_spin_orbit_eV": null, "sizes_of_the_largest_moments_within_atomic_spheres_μB": {"Nb": 0.17}}, "ground_state": {"method": "r²SCAN+rVV10", "program": "dft", "energy_above_hull_meV_per_atom": 21, "band_gap_eV": 0.5, "band_gap_with_spin_orbit_eV": 0.48, "magnetic_order": "antiferromagnetic"}, "notes_on_the_results": {"notes": ["HSE06 with spin–orbit coupling isn't set up here for magnets. The change that the coupling makes in r²SCAN+rVV10 would leave a gap of 0.97 eV, but what it does to this partly filled shell there needn't hold in HSE06."]}, "run_times": {"this_property": ["HSE06 single point with band energies (22 atoms, 18 k-points, bands at 3 k-points, spin-polarised): 2.0 min on 32 vCPUs (AMD EPYC).", "PBEsol+U single point (22 atoms, 9 k-points, spin-polarised): 53 s on 4 vCPUs (Intel Xeon).", "HSE06 single point (22 atoms, 18 k-points, spin-polarised): 73 s on 32 vCPUs (AMD EPYC).", "Together these used 1.8 vCPU-hours."]}}